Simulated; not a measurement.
{"formula": "Li2USnSe4", "space_group": "P2/m", "property": "orbital make-up of the electronic states", "method": {"name": "r²SCAN, with Löwdin's projections of the states", "program": "our DFT code", "known_error": "In our tests on 61 crystals, our DFT code and VASP agreed within 0.05 eV on a centre and 1 point on a share nine times in ten, but another choice of orbitals often changes a share by 10 to 60% of itself, and typically moves a centre by 0.1 eV, or by 0.3 for an early metal's d and 0.7 for a metal's p."}, "notes": ["Our DFT code projects the states on free atoms' orbitals, made orthogonal by Löwdin's method, and our own script averages over energy, so counts and shares are approximate.", "A shell's centre is the mean energy of the middle 80% of its filled states, over all its element's atoms, and its marks are the means around their 10% and 90% points. Its count includes its share of the bonds, so a formally empty shell has one too.", "Energies are from the valence-band top, and states are counted down to −12 eV, or −17 for U 6d, Sn 5s, Sn 5p and Se 4p. A shell may have gaps between its marks, so its centre is a mean and needn't be a level. Weight in a distant band can pull a mark far out, and the centre too.", "In reality the 5f states of U are much changed by spin–orbit coupling and by correlation, which are left out, so their figures are only a rough guide.", "The shares of the highest filled and the lowest empty state are means over any states that are degenerate with them. Those within 0.3 eV can differ, since a flatter band nearby can outweigh that state.", "The rest of the states lies in shells that aren't named, such as most elements' outer s, or in no orbital, as between the atoms. Most metals' empty p shells aren't projected on, so their neighbours' counts and shares take in part of that weight.", "The d shell of U is wide enough to take in part of the neighbours' states, so its weight in the filled states can be too high.", "These states are calculated without spin–orbit coupling, which would split Se 4p and Sn 5p.", "The remaining notes are on the crystal's structure and ground state.", "A partly filled 5f shell has several states in r²SCAN, and a calculation can end in one that is up to 0.1 eV per atom above the lowest, with another gap and another ranking of the magnetic orders.", "The ground state's moments on uranium are the spins alone, without the orbital moments that spin–orbit coupling brings. The real moments on uranium, and their order, may be quite different, or they may vanish.", "r²SCAN puts the filled 5f levels of uranium too high and the empty ones too low, so the real gap may be much wider than r²SCAN's.", "r²SCAN can choose the wrong magnetic order, or give one to a crystal that really has none."], "caution": "The crystal's structure or ground state is in some doubt; see the notes after the results.", "structure": {"cell": {"a": 6.836, "b": 4.148, "c": 7.337, "beta": 110.58}, "sites": [["Li", "1a", 0, 0, 0], ["Li", "1f", 0, 0.5, 0.5], ["U", "1e", 0.5, 0.5, 0], ["Sn", "1g", 0.5, 0, 0.5], ["Se", "2m", 0.2462, 0, 0.7546], ["Se", "2n", 0.2487, 0.5, 0.2286]], "relaxed_in": "r²SCAN", "starting_structure": "a calculated one from the Alexandria database"}, "values": {"filled_shells": {"U 6d": {"electrons_per_atom": 2.4, "centre_eV": null, "lower_mark_eV": null, "upper_mark_eV": -1.4}, "U 5f": {"electrons_per_atom": 2.9, "centre_eV": -0.9, "lower_mark_eV": -2.5, "upper_mark_eV": -0.3}, "Sn 5s": {"electrons_per_atom": 1.9, "centre_eV": -5.43, "lower_mark_eV": -8.5, "upper_mark_eV": -0.5}, "Sn 5p": {"electrons_per_atom": 1.7, "centre_eV": null, "lower_mark_eV": null, "upper_mark_eV": -2.3}, "Se 4p": {"electrons_per_atom": 4.7, "centre_eV": -2.8, "lower_mark_eV": -4.4, "upper_mark_eV": -1.5}}, "shares_within_0.3_eV_of_the_valence_band_top_percent": {"U 5f": 50, "Se 4p": 31, "Sn 5s": 12, "U 6d": 4, "Sn 5p": 1, "the rest": 2}, "shares_within_0.3_eV_of_the_conduction_band_bottom_percent": {"U 5f": 79, "Se 4p": 15, "U 6d": 1, "Sn 5s": 1, "Sn 5p": 1, "the rest": 4}, "shares_of_the_highest_filled_state_percent": {"Se 4p": 57, "Sn 5s": 28, "U 5f": 8, "U 6d": 4, "the rest": 3}, "shares_of_the_lowest_empty_state_percent": {"U 5f": 87, "Se 4p": 8, "the rest": 5}, "other_spins_edge_below_the_valence_band_top_eV": 0.0, "other_spins_edge_above_the_conduction_band_bottom_eV": 0.89, "top_and_bottom_have_opposite_spins": true}, "ground_state": {"method": "r²SCAN", "program": "our DFT code", "energy_above_hull_meV_per_atom": 37, "magnetic_order": "ferromagnetic", "kind_of_order_is_decided_in_this_method": false}, "notes_on_the_results": {"notes": ["Part of U 6d lies far down, among the s bands, which pull its lower mark down to −13.0 eV, and can pull its centre too, which comes out at −4.50 eV, so neither is given as a value.", "Part of Sn 5p lies far down, among the s bands, which pull its lower mark down to −12.4 eV, and can pull its centre too, which comes out at −4.47 eV, so neither is given as a value.", "The remaining notes are on the crystal's structure and ground state.", "The magnetic order is undecided, since the states that were compared may fill their orbitals differently."]}, "run_times": {"this_property": ["Our DFT code, r²SCAN single point with density of states (8 atoms, 175 k-points, 1,008-point k-mesh for the density of states, spin-polarised): 72 s on 16 vCPUs (AMD EPYC)."]}}